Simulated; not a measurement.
{"formula": "SrGaF5", "space_group": "C2/c", "property": "Seebeck coefficient against doping and temperature", "of": {"carriers": "electrons"}, "method": {"name": "Boltzmann equation at a constant relaxation time, on r²SCAN's bands with spin–orbit coupling", "program": "The DFT code and BoltzTraP2 26.3.1", "known_error": "In our only tests with gaps over 1 eV in r²SCAN, on three oxides and TiCoSb, whose gaps reach 2.2 eV, it fell short of all 14 measured coefficients, typically by a third."}, "notes": ["BoltzTraP2 interpolated the bands from 107 k-points that symmetry leaves distinct, and misses further points near the edges by about 1 meV.", "Each mass is that of one parabolic band with as many electrons and the same conductivity or Seebeck coefficient.", "The values without an axis are for grains of all orientations side by side. In so low a symmetry the axes are the conductivity's principal ones, which are found anew at each doping and temperature.", "While one sign of carrier conducts, the coefficient depends on how the relaxation time changes with energy, and not on its length. The second set of values has scattering in proportion to the density of states, which in doped crystals missed measurements by more, nearly always falling short, and sometimes had the wrong sign.", "The highest power factor is sought among the dopings of 10¹⁷ to 10²¹ per cm³ that give the coefficient the carriers' own sign, and leave the Fermi level within 0.5 eV of the gap.", "Doping only moves the Fermi level in the static crystal's bands, which is crude at 10²¹ per cm³. Phonon drag and polarons are left out, and whether the crystal can be so doped or so heated isn't calculated.", "The remaining notes are on the crystal's structure and ground state.", "The gap of a halide in r²SCAN is typically 25 to 35% too narrow, by our tests."], "caution": "Some of these results are doubtful; see the notes after them.", "values": {"net_doping_per_cm3": [1e+18, 1e+19, 1e+20, 1e+21], "seebeck_coefficient_microvolt_per_K": {"300 K": [-423, -231, -78, null], "600 K": [-513, -317, -138, null], "900 K": [-566, -369, -182, null]}, "seebeck_coefficient_with_scattering_by_density_of_states_microvolt_per_K": {"300 K": [-374, -187, -53, null], "600 K": [-465, -270, -100, null], "900 K": [-516, -320, -138, null]}, "seebeck_coefficient_by_axis_microvolt_per_K": {"best conducting": {"300 K": [-424, -232, -79, null], "600 K": [-514, -318, -139, null], "900 K": [-568, -371, -184, null]}, "second": {"300 K": [-422, -230, -77, null], "600 K": [-512, -316, -137, null], "900 K": [-564, -367, -180, null]}, "third": {"300 K": [-422, -230, -78, null], "600 K": [-513, -316, -138, null], "900 K": [-566, -368, -182, null]}}, "conductivity_over_relaxation_time_1e18_per_ohm_m_s": {"300 K": [0.048, 0.48, 4.7, null], "600 K": [0.047, 0.47, 4.6, null], "900 K": [0.046, 0.46, 4.5, null]}, "conductivity_over_relaxation_time_by_axis_1e18_per_ohm_m_s": {"best conducting": {"300 K": [0.049, 0.49, 4.8, null], "600 K": [0.048, 0.48, 4.8, null], "900 K": [0.048, 0.48, 4.7, null]}, "second": {"300 K": [0.049, 0.48, 4.7, null], "600 K": [0.047, 0.47, 4.6, null], "900 K": [0.046, 0.46, 4.5, null]}, "third": {"300 K": [0.046, 0.46, 4.5, null], "600 K": [0.045, 0.45, 4.4, null], "900 K": [0.044, 0.44, 4.3, null]}}, "fermi_level_above_the_conduction_band_bottom_eV": {"300 K": [-0.06, 0.01, 0.13, null], "600 K": [-0.18, -0.05, 0.11, null], "900 K": [-0.32, -0.13, 0.08, null]}, "conductivity_mass_in_electron_masses": {"300 K": [0.59, 0.59, 0.6, null], "600 K": [0.6, 0.6, 0.61, null], "900 K": [0.61, 0.62, 0.63, null]}, "seebeck_mass_in_electron_masses": {"300 K": [0.58, 0.58, 0.58, null], "600 K": [0.58, 0.58, 0.58, null], "900 K": [0.59, 0.59, 0.59, null]}, "highest_power_factor_over_relaxation_time_1e10_W_per_m_K2_s": {"300 K": 3.2, "600 K": 8.8, "900 K": 16}, "doping_at_that_power_factor_per_cm3": {"300 K": 4e+19, "600 K": 1e+20, "900 K": 2e+20}, "seebeck_coefficient_at_that_power_factor_microvolt_per_K": {"300 K": -130, "600 K": -136, "900 K": -134}, "gap_of_these_bands_eV": 6.88}, "structure": {"cell": {"a": 9.259, "b": 6.655, "c": 7.779, "beta": 114.99}, "sites": [["Sr", "4e", 0, 0.4532, 0.25], ["Ga", "4a", 0, 0, 0], ["F", "4e", 0, 0.0619, 0.25], ["F", "8f", 0.0122, 0.2818, 0.9731], ["F", "8f", 0.2177, 0.0185, 0.6116]], "relaxed_in": "r²SCAN", "starting_structure": "a calculated one from the Open Quantum Materials Database"}, "ground_state": {"method": "r²SCAN", "program": "dft", "energy_above_hull_meV_per_atom": 34, "magnetic_order": "none"}, "notes_on_the_results": {"notes": ["The bands have a gap of 6.88 eV, against a gap of 6.88 eV without spin–orbit coupling.", "Within 0.3 eV of their bottom, the conduction bands have minima at Γ (one valley).", "A null Seebeck coefficient at one doping is where the Fermi level would lie over 0.5 eV beyond the gap, which wasn't calculated.", "The remaining notes are on the crystal's structure and ground state.", "The crystal lies 34 meV per atom above another structure of this formula, one built by analogy with a form of SrAlF₅, in space group P2_1/c."]}, "run_times": {"this_property": ["r²SCAN+SOC single point with band energies, 3 runs (14 atoms, 48 k-points): from 10 s (bands at 5 k-points) to 21 s (bands at 60 k-points) on 16 vCPUs (Intel Xeon), summing to 50 s.", "BoltzTraP2, band interpolation and Boltzmann transport (14 atoms, 18 bands, 107 irreducible k-points): 7 s on 4 vCPUs (AMD EPYC).", "BoltzTraP2, band interpolation and search for valleys (14 atoms, 18 bands, 107 irreducible k-points): 3 s on 4 vCPUs (AMD EPYC).", "Together these used 14 vCPU-minutes."]}}